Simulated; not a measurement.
{"material": "amorphous C₇₄H₁₉B₇ at 2.886 g/cm³", "nominal_atomic_percent": {"B": 7.0, "C": 74.0, "H": 19.0}, "how_its_cells_were_made": "Learned potentials (NEPs) cooled 6 melts of about 116 atoms (starting temperature 4000 K) at 8.8 to 560 K/ps, at the stated density. Of several coolings of each, the amorphous one of lowest energy was annealed by the learned potential PET-MAD. The amorphous ones were 6 from NEP89. VASP, in r²SCAN+rVV10 without spin, then relaxed each glass's atoms at 0 K. Springs hindered gas molecules from forming while it was hot. The density is an input. So fast a quench leaves far more dangling bonds than a real film has, and the composition may really crystallise or unmix.", "cell": "Number 6 of 6. One cell's values scatter about the glass's.", "atoms_in_the_cell": {"B": 8, "C": 86, "H": 22}, "structure": {"method": "A learned potential's quench, last relaxed in r²SCAN+rVV10 by our DFT code.", "cubic_cell_side_angstrom": 8.693, "positions_angstrom": {"B": [[3.84, 0.66, 0.39], [2.51, 5.43, 1.81], [3.28, 4.12, 3.53], [1.26, 3.39, 2.71], [7.59, 2.87, 7.45], [2.03, 4.91, 8.04], [4.57, 1.11, 6.85], [5.76, 0.53, 2.01]], "C": [[1.08, 8.57, 7.68], [6.92, 5.92, 4.63], [7.68, 7.57, 2.24], [7.99, 1.96, 2.18], [0.57, 7.42, 4.5], [5.27, 3.63, 8.1], [1.24, 7.32, 8.06], [7.8, 4.23, 2.98], [1.14, 8.64, 1.7], [8.45, 5.06, 7.02], [3.56, 7.55, 1.21], [3.31, 5.98, 5.26], [6.88, 5.47, 8.64], [6.1, 4.78, 7.63], [0.56, 1.96, 5.83], [8.06, 5.86, 8.22], [8.11, 6.74, 5.24], [2.43, 7.89, 2.17], [1.52, 1.4, 1.19], [1.03, 5.08, 4.62], [5.06, 1.47, 3.07], [3.74, 6.03, 1.16], [0.02, 0.81, 8.01], [6.22, 2.36, 8.08], [3.57, 1.43, 2.68], [4.75, 5.66, 5.62], [2.34, 6.45, 7.66], [6.15, 6.21, 0.92], [3.02, 3.75, 8.24], [7.73, 0.28, 0.3], [6.71, 4.51, 5.34], [1.07, 1.77, 8.5], [0.04, 2.66, 4.74], [8.23, 1.47, 6.74], [0.63, 2.19, 2.08], [0.24, 6.8, 0.27], [5.62, 7.55, 0.13], [4.25, 1.85, 5.49], [6.3, 2.17, 0.78], [7.15, 2.85, 3.09], [3.9, 7.96, 6.83], [5.35, 5.95, 6.98], [5.64, 2.86, 2.93], [3.11, 1.72, 1.27], [2.5, 4.73, 4.85], [3.4, 6.47, 3.85], [5.21, 4.25, 5.19], [4.65, 7.02, 7.79], [5.57, 6.6, 4.77], [4.99, 5.32, 1.42], [2.9, 0.21, 3.19], [0.85, 4.16, 7.44], [7.53, 2.17, 4.31], [2.58, 3.95, 2.16], [3.49, 6.68, 8.6], [5.63, 3.02, 1.52], [0.29, 3.11, 8.31], [4.81, 3.9, 0.83], [2.8, 1.56, 5.14], [6.84, 5.46, 3.18], [4.86, 4.0, 3.68], [6.63, 1.32, 4.95], [0.31, 5.74, 5.85], [0.99, 6.29, 3.64], [5.32, 5.22, 2.93], [6.96, 6.48, 2.13], [6.97, 1.11, 6.24], [8.5, 7.98, 1.09], [2.56, 0.22, 4.49], [5.22, 1.16, 4.52], [3.3, 3.29, 0.98], [7.11, 1.13, 1.36], [2.24, 6.55, 2.93], [7.19, 4.27, 6.72], [1.78, 7.92, 5.32], [4.85, 8.39, 1.07], [4.03, 3.48, 7.31], [4.81, 6.56, 3.5], [2.77, 7.05, 6.23], [3.42, 0.55, 7.65], [1.84, 1.74, 6.19], [0.41, 3.9, 3.91], [6.62, 8.42, 8.14], [6.01, 0.96, 7.34], [2.03, 1.03, 7.43], [4.43, 3.24, 5.97]], "H": [[1.23, 3.71, 6.56], [0.76, 0.21, 2.67], [6.24, 6.51, 6.72], [7.9, 7.93, 3.22], [2.46, 2.3, 4.42], [0.32, 8.36, 4.03], [0.09, 3.56, 0.58], [1.09, 6.29, 6.29], [3.17, 2.25, 3.24], [2.61, 3.94, 5.61], [0.24, 6.09, 2.89], [1.75, 5.15, 0.63], [4.52, 8.26, 5.99], [7.11, 7.82, 7.38], [7.71, 7.42, 5.98], [7.21, 3.83, 4.75], [0.73, 6.18, 1.02], [1.23, 8.55, 5.98], [5.72, 7.57, 5.21], [5.04, 7.35, 2.8], [8.14, 4.33, 1.94], [4.94, 0.12, 4.6]]}}, "density": {"method": "It's an input.", "g_per_cm3": 2.89}, "pressure": {"method": "The static pressure at that density, in r²SCAN+rVV10 by our DFT code.", "known_error": "It was within 1.5 GPa of VASP's in 19 films. It depends on the quench, and isn't a prediction of a deposited film's stress.", "caution": "Some of these results are doubtful; see the notes after them.", "gpa": 26.5, "notes_on_the_results": {"caution": ["At this density the quenched network is strongly compressed, so the values below aren't those of a film that is free of stress."]}}, "thermal_conductivity": {"method": "Calculated by the harmonic theory of Allen and Feldman, in r²SCAN+rVV10 without spin, by our plane-wave PAW DFT code. That relaxed the cell's atoms again at its volume, to 0.003 eV/Å, and found its force constants by perturbation theory, at 500 eV and the k-point (¼, ¼, ¼). They were interpolated to 4×4×4 wavevectors. The long-ranged forces of the Born charges are left out in this cell, where the filled and empty levels at that k-point, which may be a defect's, lie within 0.5 eV, and the levels there are smeared by 0.05 eV. A mode's diffusivity sums its couplings to the others by the heat flux, and we gave that sum's delta function a Gaussian's standard deviation of 2.9 meV, which is four spacings of the lower half of the modes. The modes have Bose–Einstein statistics, and the structure is frozen at every temperature. Anharmonicity, the long free paths of sound waves, any electrons' heat and a film's interfaces are left out.", "known_error": "It failed its check, and can read far too low. For 17 films of silicon nitride, silicon and carbon at room temperature, it gave a median 0.7 of the measured value, and 0.4 to 1.0 for eight in ten. It told them apart no better than one constant does. Hydrogenated silicon came out at a third of the measured value, and a bulk diamond-like carbon at under a tenth. Three carbon films read 0.8 to 1.5 at room temperature, and 0.4 to 0.9 at 100 K.", "cautions": ["Some of these results are doubtful; see the notes after them."], "at_300_k_w_per_m_k": 1.94, "along_x_y_and_z_at_300_k_w_per_m_k": [2.17, 1.61, 2.04], "by_temperature_w_per_m_k": {"100 K": 0.423, "150 K": 0.817, "200 K": 1.23, "250 K": 1.61, "300 K": 1.94, "400 K": 2.45, "500 K": 2.8, "600 K": 3.04}, "notes_on_the_results": {"cautions": ["In this cell, halving or doubling the Gaussian changes the value at 300 K by 14%.", "In this cell, halving or doubling the Gaussian changes the value at 100 K by 46%."]}}, "run_times": ["r²SCAN+rVV10 relaxation, perturbation theory and Allen–Feldman sums in our DFT code (116 atoms): 303 s on 16 vCPUs (AMD EPYC)."]}